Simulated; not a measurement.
{"formula": "Y2NiF8", "space_group": "C2/m", "property": "band gap", "method": {"name": "HSE06, without phonons or spin–orbit coupling", "program": "dft", "known_error": "In our tests on 44 magnetic insulators of 3d metals, HSE06 missed the measured gap, mostly an edge of absorption, by 0.7 eV on average, and was usually too wide."}, "notes": ["Whether the gap is direct is judged in the zone of the magnetic cell, which is twice as large as the crystal's primitive cell and folds its bands.", "Excitations within a partly filled d shell can absorb light far below this gap.", "The remaining notes are on the crystal's structure and ground state.", "r²SCAN+U can choose the wrong magnetic order, or give one to a crystal that really has none."], "caution": "The crystal's structure or ground state is in some doubt; see the notes after the results.", "values": {"band_gap_eV": 6.34, "gap_type": "indirect, but nearly direct", "least_direct_gap_eV": 6.35, "sizes_of_the_largest_moments_within_atomic_spheres_μB": {"Ni": 1.75}}, "structure": {"cell": {"a": 9.441, "b": 7.047, "c": 4.543, "beta": 108.94}, "sites": [["Y", "4i", 0.3243, 0, 0.6192], ["Ni", "2a", 0, 0, 0], ["F", "4i", 0.1325, 0, 0.7566], ["F", "4i", 0.4197, 0, 0.2002], ["F", "8j", 0.1462, 0.1923, 0.2644]], "relaxed_in": "r²SCAN+U (U = 2.4 eV on Ni)", "starting_structure": "a calculated one from the Alexandria database"}, "ground_state": {"method": "r²SCAN+U", "program": "dft", "energy_above_hull_meV_per_atom": 49, "band_gap_eV": 5.23, "magnetic_order": "antiferromagnetic", "kind_of_order_is_decided_in_this_method": false}, "notes_on_the_results": {"notes": ["The remaining notes are on the crystal's structure and ground state.", "The magnetic order is undecided, since the lowest states are too close to rank with confidence.", "The gap depends on the order: in r²SCAN+U and on the same k-points, another state, with a net moment of 2.0 μB per formula unit, has a gap that is 0.06 eV narrower."]}, "run_times": {"this_property": ["HSE06 single point with band energies (22 atoms, 16 k-points, bands at 8 k-points, spin-polarised): 2.4 min on 16 vCPUs (Intel Xeon)."]}}